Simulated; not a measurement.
{"formula": "CaY5Al4", "space_group": "P4/mmm", "property": "Bader charges", "method": {"name": "r²SCAN, with Bader's analysis of the density", "program": "our DFT code", "known_error": "In our tests on over 100 crystals, our DFT code's and VASP's mean charges of an element differed by 0.01 e in the median, and by about 0.3 e at most, in perchlorates, where our DFT code's match a calculation with all the electrons."}, "notes": ["Sites are numbered by element in the order of the structure's list, and are given only where an element's atoms differ by 0.05 e or more.", "A Bader charge is not an oxidation state: in a salt it's usually smaller, and in an alloy it also counts how the atoms share the space.", "Our own script averages the atoms' charges, and gives any maximum of the density on a bond between two like atoms of a non-metal or metalloid to those atoms.", "Electrons between the atoms, as in an electride, count as an atom's unless the density has a maximum there."], "values": {"mean_charges_e": {"Ca": 1.08, "Y": 0.98, "Al": -1.5}, "charges_of_unlike_sites_e": {"Y1": 1.34, "Y2": 0.44, "Y3": 1.35, "Al1": -1.65, "Al2": -1.35}, "mean_basin_volumes_Å3": {"Ca": 20.1, "Y": 23.8, "Al": 30.9}}, "structure": {"cell": {"a": 3.604, "c": 20.231}, "sites": [["Ca", "1a", 0, 0, 0], ["Y", "1d", 0.5, 0.5, 0.5], ["Y", "2h", 0.5, 0.5, 0.1445], ["Y", "2h", 0.5, 0.5, 0.3223], ["Al", "2g", 0, 0, 0.2322], ["Al", "2g", 0, 0, 0.4113]], "relaxed_in": "r²SCAN", "starting_structure": "a calculated one from the Alexandria database"}, "ground_state": {"method": "r²SCAN", "program": "our DFT code", "energy_above_hull_meV_per_atom": 58, "magnetic_order": "none"}, "run_times": {"this_property": ["Our DFT code, r²SCAN single point with Bader charges (10 atoms, 392 k-points): 22 s on 4 vCPUs (AMD EPYC)."]}}